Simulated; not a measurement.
{"formula": "LiOH", "space_group": "P4/nmm", "property": "Bader charges", "method": {"name": "r²SCAN+rVV10, with Bader's analysis of the density", "program": "our DFT code", "known_error": "In our tests on over 100 crystals, our DFT code's and VASP's mean charges of an element differed by 0.01 e in the median, and by about 0.3 e at most, in perchlorates, where our DFT code's match a calculation with all the electrons."}, "notes": ["A Bader charge is not an oxidation state: in a salt it's usually smaller, and in an alloy it also counts how the atoms share the space.", "Our own script averages the atoms' charges, and gives any maximum of the density on a bond between two like atoms of a non-metal or metalloid to those atoms.", "The remaining notes are on the crystal's structure and ground state.", "A real form can lie above another if it is made at high pressure or temperature. DFT can also misrank two forms, as r²SCAN puts rutile above anatase, and hcp Co above bcc.", "The gap in r²SCAN+rVV10 is typically 20 to 30% too narrow, by our tests."], "values": {"mean_charges_e": {"Li": 0.89, "O": -1.43, "H": 0.55}, "mean_basin_volumes_Å3": {"Li": 3.0, "O": 19.3, "H": 3.3}}, "structure": {"origin_choice": 2, "cell": {"a": 3.497, "c": 4.17}, "sites": [["Li", "2a", 0.75, 0.25, 0], ["O", "2c", 0.25, 0.25, 0.2028], ["H", "2c", 0.25, 0.25, 0.4332]], "relaxed_in": "r²SCAN+rVV10", "starting_structure": "a measured one from the Crystallography Open Database"}, "ground_state": {"method": "r²SCAN+rVV10", "program": "our DFT code", "energy_above_hull_meV_per_atom": 7, "magnetic_order": "none"}, "notes_on_the_results": {"notes": ["The remaining notes are on the crystal's structure and ground state.", "Its volume ends 6% smaller than in the measured structure from which it began. The calculation leaves out thermal and zero-point expansion.", "The crystal lies 7 meV per atom above another structure of this formula, one from our own calculations in space group P4_2/mbc."]}, "run_times": {"this_property": ["Our DFT code, r²SCAN+rVV10 single point with Bader charges (6 atoms, 720 k-points): 4 s on 4 vCPUs (AMD EPYC)."]}}